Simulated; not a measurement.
{"material": "monolayer WSi₂N₄ on Au(100)", "family": "contacts to monolayer semiconductors", "design": {"channel": "WSi2N4", "contact": "Au", "face": "(100)"}, "system": "monolayer WSi₂N₄ on Au(100)", "channel": "WSi₂N₄", "contact": "Au", "contact_structure": "fcc", "contact_face": "(100)", "method": "One unstrained sheet on a slab of the contact, relaxed in r²SCAN+rVV10 by our DFT code, with 0.1 eV of Gaussian smearing, from a structure that the learned potential PET-MAD had chosen and relaxed. The free sheet's HSE06 band edges, with spin–orbit shifts from r²SCAN in VASP, are placed by the electrostatic potential at the sheet's innermost atoms. The values are the cells' weighted mean.", "check_against_measurements": {"summary": "Against published spectra of 18 monolayers on clean conductors (such as those of Bruix et al.), hole barriers were 0.20 eV off (root mean square, and 0.64 at worst), and the change from one channel to another 0.13 eV off, while three monolayer transistors' electron barriers (Xing et al. and Liu et al.) were 0.16 to 0.63 eV under the calculated ones. The change from one contact to another is much less sure: in those spectra it was 0.23 eV off, no better than predicting no change (0.20), and in devices, mostly of thicker flakes that were calculated as one sheet, it was 0.34 eV off against 0.42, a gain that rests on one laboratory's series, with only 5 of 14 large calculated changes measured at half their size or more. One more measured contact gave no result, as its relaxation didn't settle. A later comparison, with one spectrum each of MoSSe, WSSe, PtTe₂, phosphorene, arsenene and PbI₂ (such as that of Sakano et al.), was worse: their hole barriers were 0.38 eV off (0.73 for phosphorene), and a change of channel 0.41 eV, against 0.73 for predicting none. Beyond those, only the dichalcogenides of Mo and W, PtSe₂, InSe and GaSe were compared. The other properties, the metallic compounds and most of the other contacts weren't.", "properties": {"electron barrier": {"bar": "missed, with an error of 0.23 eV in a change of contact in spectra, against 0.20 for predicting no change, though it met the bar in devices and, over all the spectra, for a change of channel", "least_change_taken_as_resolved": "0.45 eV"}, "hole barrier": {"bar": "missed, with an error of 0.23 eV in a change of contact in spectra, against 0.20 for predicting no change, though it met the bar in devices and, over all the spectra, for a change of channel", "least_change_taken_as_resolved": "0.45 eV"}}, "failed": {"a barrier's change between two contacts, against spectra": "an error in a change of 0.23 eV, against a bar of 0.40 and 0.20 for predicting no change, though it beat that against devices"}}, "limits": "This is an ideal, clean and static contact to an undoped sheet, unlike a metal that is evaporated straight onto one. The free sheet's edges are moved rigidly, which leaves out the contact's screening of the gap and the mixing of their states. Barriers read from transistors can be far lower. Only pure Fe, Co and Ni have spin, and no charge density wave is looked for, though a contact's free top layer can relax into one. The sheet can shift one thin slab's work function by up to about 0.3 eV.", "definitions": "The electron barrier is the sheet's conduction edge less the Fermi level, and the hole barrier the Fermi level less its valence edge. The spacing is between the two facing planes of atoms. The work of separation parts the two without letting either relax.", "free_sheet": {"structure": "MoSi₂N₄ type (α₁)", "lattice_A": [2.892, 2.892], "ionisation_energy_eV": 5.548, "electron_affinity_eV": 2.854}, "values": {"electron_barrier_eV": 1.498, "hole_barrier_eV": 1.196, "work_function_of_slab_underside_eV": 5.141, "vacuum_level_change_on_adding_sheet_eV": -0.786, "rigid_work_of_separation_J_per_m2": 0.487, "spacing_between_outer_planes_A": 3.114}, "cells": [{"contact_thickness": "5 planes", "contact_strains": [-0.0025, -0.0127], "area_A2": 57.94, "weight": 0.5, "values": {"electron_barrier_eV": 1.494, "hole_barrier_eV": 1.2, "work_function_of_slab_underside_eV": 5.132, "vacuum_level_change_on_adding_sheet_eV": -0.781, "rigid_work_of_separation_J_per_m2": 0.486, "spacing_between_outer_planes_A": 3.118}, "largest_force_eV_per_A": 0.025, "structure_from_learned_potential": {"cell_A": [[2.892, 0.0, 0.0], [0.0, 20.035, 0.0], [0.0, 0.0, 32.552]], "symbols": ["W", "N", "Si", "N", "N", "Si", "N", "W", "N", "Si", "N", "N", "Si", "N", "W", "N", "Si", "N", "N", "Si", "N", "W", "N", "Si", "N", "N", "Si", "N", "W", "N", "Si", "N", "N", "Si", "N", "W", "N", "Si", "N", "N", "Si", "N", "W", "N", "Si", "N", "N", "Si", "N", "W", "N", "Si", "N", "N", "Si", "N", "Au", "Au", "Au", "Au", "Au", "Au", "Au", "Au", "Au", "Au", "Au", "Au", "Au", "Au", "Au", "Au", "Au", "Au", "Au", "Au", "Au", "Au", "Au", "Au", "Au", "Au", "Au", "Au", "Au", "Au", "Au", "Au", "Au", "Au", "Au"], "positions_A": [[2.886, 19.646, 22.043], [2.885, 21.316, 23.312], [2.885, 21.314, 25.038], [4.332, 20.481, 25.547], [2.886, 21.316, 20.771], [2.888, 21.312, 19.041], [4.334, 20.476, 18.551], [4.332, 22.15, 22.041], [4.331, 23.82, 23.311], [4.331, 23.818, 25.037], [5.778, 22.984, 25.546], [4.332, 23.819, 20.771], [4.334, 23.818, 19.043], [5.78, 22.983, 18.543], [2.886, 24.655, 22.041], [2.885, 26.324, 23.312], [2.885, 26.322, 25.039], [4.332, 25.488, 25.547], [2.886, 26.327, 20.772], [2.888, 26.324, 19.043], [4.333, 25.488, 18.553], [4.332, 27.16, 22.043], [4.331, 28.828, 23.315], [4.331, 28.826, 25.041], [5.778, 27.992, 25.548], [4.332, 28.829, 20.775], [4.334, 28.832, 19.046], [5.779, 27.996, 18.55], [2.886, 29.664, 22.045], [2.885, 31.332, 23.317], [2.885, 31.33, 25.043], [4.332, 30.496, 25.551], [2.886, 31.336, 20.778], [2.888, 31.335, 19.049], [4.334, 30.5, 18.561], [4.332, 32.168, 22.048], [4.331, 33.838, 23.318], [4.331, 33.836, 25.044], [5.778, 33.001, 25.552], [4.332, 33.836, 20.779], [4.334, 33.838, 19.05], [5.78, 33.005, 18.555], [2.886, 34.673, 22.047], [2.886, 36.342, 23.317], [2.886, 36.34, 25.043], [4.332, 35.506, 25.552], [2.886, 36.343, 20.777], [2.888, 36.339, 19.047], [4.334, 35.506, 18.56], [4.332, 37.177, 22.046], [4.331, 38.848, 23.314], [4.331, 38.845, 25.04], [5.778, 38.011, 25.549], [4.332, 38.844, 20.774], [4.334, 38.844, 19.046], [5.78, 38.009, 18.55], [0.002, 17.175, 15.437], [0.002, 14.312, 15.428], [-0.001, 11.447, 15.42], [0.004, 8.587, 15.433], [0.001, 5.73, 15.418], [0.004, 2.87, 15.441], [0.001, 0.008, 15.423], [1.446, 18.604, 13.347], [1.446, 15.742, 13.347], [1.446, 12.88, 13.347], [1.446, 10.018, 13.347], [1.446, 7.156, 13.347], [1.446, 4.293, 13.347], [1.446, 1.431, 13.347], [0.0, 0.0, 11.23], [0.0, 17.173, 11.23], [0.0, 14.311, 11.23], [0.0, 11.449, 11.23], [0.0, 8.587, 11.23], [0.0, 5.724, 11.23], [0.0, 2.862, 11.23], [1.446, 1.431, 9.099], [1.446, 18.604, 9.099], [1.446, 15.742, 9.099], [1.446, 12.88, 9.099], [1.446, 10.018, 9.099], [1.446, 7.156, 9.099], [1.446, 4.293, 9.099], [0.0, 2.862, 7.0], [0.0, 0.0, 7.0], [0.0, 17.173, 7.0], [0.0, 14.311, 7.0], [0.0, 11.449, 7.0], [0.0, 8.587, 7.0], [0.0, 5.724, 7.0]]}, "structure_after_dft": {"cell_A": [[2.892, 0.0, 0.0], [0.0, 20.035, 0.0], [0.0, 0.0, 32.552]], "symbols": ["W", "N", "Si", "N", "N", "Si", "N", "W", "N", "Si", "N", "N", "Si", "N", "W", "N", "Si", "N", "N", "Si", "N", "W", "N", "Si", "N", "N", "Si", "N", "W", "N", "Si", "N", "N", "Si", "N", "W", "N", "Si", "N", "N", "Si", "N", "W", "N", "Si", "N", "N", "Si", "N", "W", "N", "Si", "N", "N", "Si", "N", "Au", "Au", "Au", "Au", "Au", "Au", "Au", "Au", "Au", "Au", "Au", "Au", "Au", "Au", "Au", "Au", "Au", "Au", "Au", "Au", "Au", "Au", "Au", "Au", "Au", "Au", "Au", "Au", "Au", "Au", "Au", "Au", "Au", "Au", "Au"], "positions_A": [[2.876, 19.634, 22.001], [2.876, 21.304, 23.25], [2.876, 21.304, 24.985], [4.322, 20.47, 25.479], [2.876, 21.304, 20.748], [2.876, 21.3, 19.014], [4.322, 20.466, 18.53], [4.322, 22.138, 21.999], [4.322, 23.808, 23.25], [4.322, 23.808, 24.984], [5.768, 22.974, 25.478], [4.322, 23.807, 20.746], [4.322, 23.809, 19.013], [5.768, 22.972, 18.522], [2.876, 24.643, 21.998], [2.876, 26.311, 23.252], [2.876, 26.312, 24.986], [4.322, 25.477, 25.479], [2.876, 26.314, 20.749], [2.876, 26.315, 19.015], [4.322, 25.479, 18.53], [4.322, 27.147, 22.002], [4.322, 28.816, 23.254], [4.322, 28.816, 24.989], [5.768, 27.981, 25.481], [4.322, 28.817, 20.753], [4.322, 28.821, 19.019], [5.768, 27.986, 18.529], [2.876, 29.652, 22.004], [2.876, 31.32, 23.257], [2.876, 31.321, 24.991], [4.322, 30.485, 25.484], [2.876, 31.323, 20.757], [2.876, 31.322, 19.022], [4.322, 30.489, 18.538], [4.322, 32.156, 22.007], [4.322, 33.826, 23.258], [4.322, 33.826, 24.992], [5.768, 32.991, 25.485], [4.322, 33.825, 20.757], [4.322, 33.826, 19.023], [5.768, 32.992, 18.539], [2.876, 34.66, 22.007], [2.876, 36.331, 23.256], [2.876, 36.331, 24.99], [4.322, 35.496, 25.485], [2.876, 36.33, 20.755], [2.876, 36.326, 19.021], [4.322, 35.493, 18.539], [4.322, 37.165, 22.005], [4.322, 38.836, 23.253], [4.322, 38.836, 24.987], [5.768, 38.001, 25.482], [4.322, 38.832, 20.751], [4.322, 38.831, 19.017], [5.768, 37.996, 18.53], [-0.0, 17.173, 15.418], [0.0, 14.311, 15.412], [-0.0, 11.447, 15.409], [-0.0, 8.586, 15.422], [0.001, 5.724, 15.407], [-0.001, 2.863, 15.424], [0.001, 0.001, 15.407], [1.446, 18.604, 13.363], [1.446, 15.742, 13.363], [1.446, 12.88, 13.363], [1.446, 10.018, 13.363], [1.446, 7.156, 13.363], [1.446, 4.293, 13.363], [1.446, 1.431, 13.363], [0.0, 0.0, 11.288], [0.0, 17.173, 11.288], [0.0, 14.311, 11.288], [0.0, 11.449, 11.288], [0.0, 8.587, 11.288], [0.0, 5.724, 11.288], [0.0, 2.862, 11.288], [1.446, 1.431, 9.213], [1.446, 18.604, 9.213], [1.446, 15.742, 9.213], [1.446, 12.88, 9.213], [1.446, 10.018, 9.213], [1.446, 7.156, 9.213], [1.446, 4.293, 9.213], [0.0, 2.862, 7.162], [0.0, 0.0, 7.162], [0.0, 17.173, 7.162], [0.0, 14.311, 7.162], [0.0, 11.449, 7.162], [0.0, 8.587, 7.162], [0.0, 5.724, 7.162]]}}, {"contact_thickness": "6 planes", "contact_strains": [-0.0025, -0.0127], "area_A2": 57.94, "weight": 0.5, "values": {"electron_barrier_eV": 1.502, "hole_barrier_eV": 1.192, "work_function_of_slab_underside_eV": 5.149, "vacuum_level_change_on_adding_sheet_eV": -0.792, "rigid_work_of_separation_J_per_m2": 0.488, "spacing_between_outer_planes_A": 3.109}, "largest_force_eV_per_A": 0.013, "structure_from_learned_potential": {"cell_A": [[2.892, 0.0, 0.0], [0.0, 20.035, 0.0], [0.0, 0.0, 34.676]], "symbols": ["W", "N", "Si", "N", "N", "Si", "N", "W", "N", "Si", "N", "N", "Si", "N", "W", "N", "Si", "N", "N", "Si", "N", "W", "N", "Si", "N", "N", "Si", "N", "W", "N", "Si", "N", "N", "Si", "N", "W", "N", "Si", "N", "N", "Si", "N", "W", "N", "Si", "N", "N", "Si", "N", "W", "N", "Si", "N", "N", "Si", "N", "Au", "Au", "Au", "Au", "Au", "Au", "Au", "Au", "Au", "Au", "Au", "Au", "Au", "Au", "Au", "Au", "Au", "Au", "Au", "Au", "Au", "Au", "Au", "Au", "Au", "Au", "Au", "Au", "Au", "Au", "Au", "Au", "Au", "Au", "Au", "Au", "Au", "Au", "Au", "Au", "Au", "Au"], "positions_A": [[0.003, 0.3, 24.172], [0.003, 1.97, 25.441], [0.003, 1.968, 27.166], [1.449, 1.134, 27.676], [0.003, 1.97, 22.901], [0.004, 1.967, 21.17], [1.45, 1.134, 20.684], [1.45, 2.804, 24.17], [1.449, 4.476, 25.436], [1.449, 4.474, 27.163], [2.896, 3.64, 27.672], [1.45, 4.472, 22.897], [1.451, 4.471, 21.169], [2.897, 3.636, 20.673], [0.004, 5.309, 24.165], [0.004, 6.979, 25.433], [0.004, 6.978, 27.159], [1.45, 6.144, 27.668], [0.004, 6.979, 22.892], [0.006, 6.974, 21.162], [1.452, 6.139, 20.673], [1.45, 7.813, 24.162], [1.45, 9.484, 25.431], [1.45, 9.482, 27.158], [2.896, 8.648, 27.666], [1.45, 9.482, 22.891], [1.452, 9.481, 21.164], [2.898, 8.646, 20.664], [0.004, 10.318, 24.161], [0.004, 11.986, 25.433], [0.004, 11.985, 27.159], [1.45, 11.151, 27.667], [0.004, 11.99, 22.894], [0.006, 11.988, 21.164], [1.451, 11.152, 20.674], [1.45, 12.823, 24.164], [1.449, 14.491, 25.437], [1.449, 14.489, 27.163], [2.896, 13.654, 27.67], [1.45, 14.492, 22.898], [1.451, 14.495, 21.169], [2.897, 13.66, 20.672], [0.004, 15.327, 24.168], [0.003, 16.995, 25.441], [0.003, 16.993, 27.167], [1.449, 16.158, 27.674], [0.003, 16.999, 22.903], [0.004, 16.998, 21.173], [1.45, 16.164, 20.685], [1.449, 17.831, 24.172], [1.448, 19.501, 25.442], [1.449, 19.499, 27.168], [2.895, 18.664, 27.676], [1.449, 19.499, 22.903], [1.45, 19.502, 21.175], [2.896, 18.668, 20.68], [0.006, 17.172, 17.544], [0.001, 14.313, 17.557], [-0.002, 11.455, 17.542], [0.001, 8.595, 17.564], [-0.002, 5.733, 17.547], [0.001, 2.865, 17.561], [0.003, 0.001, 17.554], [1.446, 18.604, 15.472], [1.446, 15.742, 15.472], [1.446, 12.88, 15.472], [1.446, 10.018, 15.472], [1.446, 7.156, 15.472], [1.446, 4.293, 15.472], [1.446, 1.431, 15.472], [0.0, 0.0, 13.353], [0.0, 17.173, 13.353], [0.0, 14.311, 13.353], [0.0, 11.449, 13.353], [0.0, 8.587, 13.353], [0.0, 5.724, 13.353], [0.0, 2.862, 13.353], [1.446, 1.431, 11.227], [1.446, 18.604, 11.227], [1.446, 15.742, 11.227], [1.446, 12.88, 11.227], [1.446, 10.018, 11.227], [1.446, 7.156, 11.227], [1.446, 4.293, 11.227], [0.0, 2.862, 9.098], [0.0, 0.0, 9.098], [0.0, 17.173, 9.098], [0.0, 14.311, 9.098], [0.0, 11.449, 9.098], [0.0, 8.587, 9.098], [0.0, 5.724, 9.098], [1.446, 4.293, 7.0], [1.446, 1.431, 7.0], [1.446, 18.604, 7.0], [1.446, 15.742, 7.0], [1.446, 12.88, 7.0], [1.446, 10.018, 7.0], [1.446, 7.156, 7.0]]}, "structure_after_dft": {"cell_A": [[2.892, 0.0, 0.0], [0.0, 20.035, 0.0], [0.0, 0.0, 34.676]], "symbols": ["W", "N", "Si", "N", "N", "Si", "N", "W", "N", "Si", "N", "N", "Si", "N", "W", "N", "Si", "N", "N", "Si", "N", "W", "N", "Si", "N", "N", "Si", "N", "W", "N", "Si", "N", "N", "Si", "N", "W", "N", "Si", "N", "N", "Si", "N", "W", "N", "Si", "N", "N", "Si", "N", "W", "N", "Si", "N", "N", "Si", "N", "Au", "Au", "Au", "Au", "Au", "Au", "Au", "Au", "Au", "Au", "Au", "Au", "Au", "Au", "Au", "Au", "Au", "Au", "Au", "Au", "Au", "Au", "Au", "Au", "Au", "Au", "Au", "Au", "Au", "Au", "Au", "Au", "Au", "Au", "Au", "Au", "Au", "Au", "Au", "Au", "Au", "Au"], "positions_A": [[-0.006, 0.288, 24.116], [-0.006, 1.959, 25.366], [-0.006, 1.958, 27.1], [1.44, 1.124, 27.594], [-0.006, 1.958, 22.864], [-0.006, 1.954, 21.129], [1.44, 1.121, 20.648], [1.44, 2.793, 24.114], [1.44, 4.464, 25.362], [1.44, 4.463, 27.096], [2.886, 3.629, 27.591], [1.44, 4.46, 22.859], [1.44, 4.459, 21.125], [2.886, 3.624, 20.638], [-0.006, 5.297, 24.109], [-0.006, 6.967, 25.359], [-0.006, 6.967, 27.094], [1.44, 6.133, 27.588], [-0.006, 6.967, 22.856], [-0.006, 6.964, 21.122], [1.44, 6.129, 20.639], [1.44, 7.802, 24.108], [1.44, 9.471, 25.358], [1.44, 9.471, 27.093], [2.886, 8.637, 27.586], [1.44, 9.47, 22.855], [1.44, 9.473, 21.121], [2.886, 8.636, 20.63], [-0.006, 10.306, 24.107], [-0.006, 11.974, 25.361], [-0.006, 11.975, 27.095], [1.44, 11.14, 27.588], [-0.006, 11.978, 22.858], [-0.006, 11.978, 21.124], [1.44, 11.142, 20.639], [1.44, 12.81, 24.111], [1.44, 14.479, 25.364], [1.44, 14.479, 27.098], [2.886, 13.644, 27.591], [1.44, 14.48, 22.862], [1.44, 14.485, 21.128], [2.886, 13.65, 20.638], [-0.006, 15.315, 24.114], [-0.006, 16.983, 25.367], [-0.006, 16.984, 27.101], [1.44, 16.148, 27.594], [-0.006, 16.986, 22.866], [-0.006, 16.986, 21.131], [1.44, 16.153, 20.648], [1.44, 17.819, 24.117], [1.44, 19.489, 25.368], [1.44, 19.489, 27.102], [2.886, 18.653, 27.595], [1.44, 19.488, 22.867], [1.44, 19.489, 21.132], [2.886, 18.656, 20.648], [0.0, 17.171, 17.527], [-0.0, 14.311, 17.538], [0.0, 11.449, 17.524], [-0.0, 8.587, 17.542], [0.0, 5.725, 17.524], [0.0, 2.862, 17.536], [0.0, -0.0, 17.529], [1.446, 18.604, 15.482], [1.446, 15.742, 15.482], [1.446, 12.88, 15.482], [1.446, 10.018, 15.482], [1.446, 7.156, 15.482], [1.446, 4.293, 15.482], [1.446, 1.431, 15.482], [0.0, 0.0, 13.408], [0.0, 17.173, 13.408], [0.0, 14.311, 13.408], [0.0, 11.449, 13.408], [0.0, 8.587, 13.408], [0.0, 5.724, 13.408], [0.0, 2.862, 13.408], [1.446, 1.431, 11.329], [1.446, 18.604, 11.329], [1.446, 15.742, 11.329], [1.446, 12.88, 11.329], [1.446, 10.018, 11.329], [1.446, 7.156, 11.329], [1.446, 4.293, 11.329], [0.0, 2.862, 9.254], [0.0, 0.0, 9.254], [0.0, 17.173, 9.254], [0.0, 14.311, 9.254], [0.0, 11.449, 9.254], [0.0, 8.587, 9.254], [0.0, 5.724, 9.254], [1.446, 4.293, 7.204], [1.446, 1.431, 7.204], [1.446, 18.604, 7.204], [1.446, 15.742, 7.204], [1.446, 12.88, 7.204], [1.446, 10.018, 7.204], [1.446, 7.156, 7.204]]}}], "run_times": ["starting structure from the learned potential PET-MAD, 2 runs (91 to 98 atoms): 44 to 78 s each on 16 vCPUs (AMD EPYC).", "r²SCAN+rVV10 relaxation in our DFT code (91 atoms): 1,186 s on 16 vCPUs (AMD EPYC).", "r²SCAN+rVV10 single point in our DFT code, 2 runs (91 to 98 atoms): 165 to 177 s each on 60 vCPUs (AMD EPYC).", "r²SCAN+rVV10 single points on the whole and its two parts in our DFT code (91 atoms): 292 s on 16 vCPUs (AMD EPYC).", "r²SCAN+rVV10 relaxation in our DFT code (98 atoms): 1,370 s on 60 vCPUs (AMD EPYC).", "r²SCAN+rVV10 single points on the whole and its two parts in our DFT code (98 atoms): 436 s on 60 vCPUs (Intel Xeon)."]}